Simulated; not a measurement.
{"formula": "ZnSnO3", "space_group": "R-3", "property": "core-level binding energy in X-ray photoemission", "of": {"line": "O 1s"}, "method": {"name": "HSE06 without the valence electrons' spin–orbit coupling, with a core electron taken out of one atom in a supercell of 80 atoms, and the valence electrons relaxed (ΔSCF)", "program": "dft", "known_error": "In our tests without moments, this calculation in HSE06 missed 25 measured lines of B to Ti by 0.45 eV on average, mostly on the low side."}, "notes": ["The hole leaves the supercell charged. The DFT code adds 0.50 eV for its periodic images, with the electrons' permittivity of 4.1 to 4.4 that it gives in r²SCAN.", "Counted from the valence band's top, an energy tells as much of that top as of the atom's charge, and a spectrum that is counted from the Fermi level would lie higher.", "The energies are the calculation's own, with no measured line to set their scale. In the supercell, the DFT code's search for a lower state of the electrons was off. Satellites, vibrations and surfaces are left out.", "The remaining notes are on the crystal's structure and ground state.", "A real form can lie above another if it is made at high pressure or temperature. DFT can also misrank two forms, as r²SCAN puts rutile above anatase, and hcp Co above bcc.", "The gap of an oxide of Zn, Cd, In or tetravalent Sn in r²SCAN is often half the real one."], "caution": "The crystal's structure or ground state is in some doubt; see the notes after the results.", "values": {"binding_energy_from_the_valence_band_top_eV": 526.62, "counted_from": "the valence band's top"}, "structure": {"cell": {"a": 5.3, "c": 14.058}, "sites": [["Zn", "6c", 0, 0, 0.1351], ["Sn", "6c", 0, 0, 0.3503], ["O", "18f", 0.0074, 0.3061, 0.2519]], "relaxed_in": "r²SCAN", "starting_structure": "a calculated one from the Materials Project"}, "ground_state": {"method": "r²SCAN", "program": "dft", "energy_above_hull_meV_per_atom": 55, "magnetic_order": "none"}, "notes_on_the_results": {"notes": ["The same calculation in plain r²SCAN gives 528.20 eV. Part of that difference is the core's own, and alike in all of the element's crystals.", "The remaining notes are on the crystal's structure and ground state.", "Another structure of this formula, one from the Materials Project in space group R3c, lies 23 meV per atom below the crystal."]}, "run_times": {"this_property": ["HSE06 single point (10 atoms, 72 k-points): 13 s on 16 vCPUs (AMD EPYC).", "r²SCAN DFPT permittivity and Born charges with their ground state (10 atoms, 196 k-points, further k-points of its own for the field's response): 27 s on 16 vCPUs (AMD EPYC).", "pydefect, image-charge correction: 2 s on 4 vCPUs (Intel Xeon).", "HSE06 ΔSCF core-level binding energy from a ground state and a spin-polarised core-hole run (80 atoms, 9 k-points): 46 min on 32 vCPUs (AMD EPYC).", "r²SCAN single point (10 atoms, 72 k-points): 11 s on 4 vCPUs (AMD EPYC).", "r²SCAN ΔSCF core-level binding energy from a ground state and a spin-polarised core-hole run (80 atoms, 9 k-points): 1.8 min on 16 vCPUs (AMD EPYC).", "Together these used 25 vCPU-hours."]}}